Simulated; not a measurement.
{"formula": "Cu2ZnSnSe4", "space_group": "I-42m", "property": "point defect", "of": {"defect": "Se vacancy"}, "method": {"name": "HSE06 supercell at one k-point, with the atoms held where r²SCAN left them after a search in PBEsol, and corrected for its size", "program": "VASP 6.6.1, with our DFT code for the band gap and the permittivities, and pydefect 0.10.1 for the correction", "known_error": "Seven anion vacancies' levels were 0.5 eV from measured ones on average; those tests had no host whose gap r²SCAN closes."}, "notes": ["Charges from +2 to −2 were calculated, in a supercell of 48 atoms whose images lie 10.7 Å apart. There, at one mean-value k-point, away from Γ, VASP relaxed 13 defect structures with PBEsol, and then, with r²SCAN, the best at each charge that the defect held. A relaxation stops, often at its first step in the second functional, once it is predicted to gain under 4 meV more in the first or 8 meV in the second, and that gain is counted. One that runs out of steps may have up to 50 meV left. The size correction (after Kumagai and Oba) uses a static permittivity of 10.5 to 11.1 by axis, from our DFT code's perturbation theory with r²SCAN. That functional gives this crystal next to no gap, so the permittivity is a rough one, from a coarse k-mesh that avoids the points of high symmetry, and with the response to a field in HSE06.", "VASP then ran HSE06 on one of the defect's structures and on the perfect cell, with the atoms held. Those are the states that were stable in r²SCAN or might become so, and the hybrid hasn't tested any other charge. The valence-band top is the perfect cell's highest level, moved by r²SCAN's step from its k-point to the true top, and the gap of 0.6 eV is HSE06's by our DFT code.", "The values leave out spin–orbit coupling.", "The remaining notes are on the crystal's structure and ground state.", "r²SCAN puts Cu's and Ag's filled d levels too high, so such a compound's gap is typically 0.6 to 1.1 eV too narrow, and can close."], "caution": "Some of these results are doubtful; see the notes after them.", "values": {"host_band_gap_eV": 0.61, "stable_charges": [0], "transition_levels": []}, "structure": {"cell": {"a": 5.69, "c": 11.417}, "sites": [["Cu", "4d", 0, 0.5, 0.25], ["Zn", "2a", 0, 0, 0], ["Sn", "2b", 0, 0, 0.5], ["Se", "8i", 0.2411, 0.2411, 0.1342]], "relaxed_in": "r²SCAN", "starting_structure": "a calculated one from the Materials Project"}, "ground_state": {"method": "r²SCAN", "program": "our DFT code", "energy_above_hull_meV_per_atom": 9, "magnetic_order": "none"}, "notes_on_the_results": {"notes": ["The defect is neutral at every Fermi level, with no level found in the gap. No positive state was found to be stable in the gap. No negative state was found to be stable in the gap.", "Counting from the valence-band top, the study from r²SCAN's energies, in the same gap, has no level in the gap.", "At a charge of 0, its 2 nearest Cu (at first 2.41 Å away) move about 0.6 Å outwards, its nearest Zn (at first 2.47 Å away) moves about 0.55 Å outwards, and its nearest Sn (at first 2.59 Å away) moves about 0.6 Å inwards.", "In r²SCAN the crystal's bands meet or nearly do, so its step to the valence-band top is rough.", "Another form of this crystal is 4 meV per atom lower, so this one may be unstable to a distortion that this supercell can't hold."]}, "run_times": {"this_property": ["Our DFT code, r²SCAN single point (8 atoms, 75 k-points): 9 s on 4 vCPUs (AMD EPYC).", "Our DFT code, HSE06 single point with band energies, 2 runs (8 atoms, 75 k-points): 49 s (bands at 2 k-points) and 58 s (bands at 3 k-points) on 16 vCPUs (AMD EPYC).", "Our DFT code, HSE06 single point (8 atoms, 75 k-points): 31 s on 16 vCPUs (AMD EPYC).", "Our DFT code, r²SCAN single point with band energies (8 atoms, 5×5×5 k-mesh, bands at 4 k-points): 9 s on 4 vCPUs (AMD EPYC).", "Our DFT code, r²SCAN DFPT permittivity and Born charges with their ground state, stopped by an error (8 atoms, 75 k-points): 19 s on 16 vCPUs (AMD EPYC).", "Our DFT code, HSE06 DFPT permittivity and Born charges with their ground state (8 atoms, 75 k-points): 19 min on 32 vCPUs (AMD EPYC).", "Our DFT code, r²SCAN DFPT Γ-point phonons with their ground state (8 atoms, 75 k-points): 11 min on 16 vCPUs (AMD EPYC).", "pydefect, finite-size charge corrections, 12 runs: 2 to 3 s each on 4 vCPUs, summing to 27 s.", "Its runs, timed or not, include those on the perfect crystal, and the semilocal search for the defect's structures."]}}